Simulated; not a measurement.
{"formula": "C14H24Cl2N4O10", "space_group": "P-1", "property": "orbital make-up of the electronic states", "method": {"name": "r²SCAN+rVV10, with Löwdin's projections of the states", "program": "our DFT code", "known_error": "In our tests on 61 crystals, our DFT code and VASP agreed within 0.05 eV on a centre and 1 point on a share nine times in ten, but another choice of orbitals often changes a share by 10 to 60% of itself, and typically moves a centre by 0.1 eV, or by 0.3 for an early metal's d and 0.7 for a metal's p."}, "notes": ["Our DFT code projects the states on free atoms' orbitals, made orthogonal by Löwdin's method, and our own script averages over energy, so counts and shares are approximate.", "A shell's centre is the mean energy of the middle 80% of its filled states, over all its element's atoms, and its marks are the means around their 10% and 90% points. Its count includes its share of the bonds, so a formally empty shell has one too.", "What a shell has below the lowest energy that is counted, as in the 2s bands of N, O and F, is left out, so its count can be short.", "Energies are from the valence-band top, and states are counted down to −12 eV. A shell may have gaps between its marks, so its centre is a mean and needn't be a level. Weight in a distant band can pull a mark far out, and the centre too.", "The shares of the highest filled and the lowest empty state are means over any states that are degenerate with them. Those within 0.3 eV can differ, since a flatter band nearby can outweigh that state.", "The rest of the states lies in shells that aren't named, such as most elements' outer s, or in no orbital, as between the atoms.", "The remaining notes are on the crystal's structure and ground state.", "In a crystal of molecules, the gap in r²SCAN+rVV10 was typically 35 to 45% narrower than by G₀W₀ in our tests."], "values": {"filled_shells": {"C 2p": {"electrons_per_atom": 2.8, "centre_eV": -4.33, "lower_mark_eV": -8.7, "upper_mark_eV": -0.6}, "H 1s": {"electrons_per_atom": 0.6, "centre_eV": -5.36, "lower_mark_eV": -9.6, "upper_mark_eV": -2.5}, "O 2p": {"electrons_per_atom": 4.8, "centre_eV": -2.81, "lower_mark_eV": -7.2, "upper_mark_eV": -0.3}, "N 2p": {"electrons_per_atom": 3.6, "centre_eV": -4.91, "lower_mark_eV": -9.5, "upper_mark_eV": -0.4}, "Cl 3p": {"electrons_per_atom": 1.4, "centre_eV": -7.24, "lower_mark_eV": -7.5, "upper_mark_eV": -5.4}}, "shares_within_0.3_eV_of_the_valence_band_top_percent": {"O 2p": 47, "C 2p": 34, "N 2p": 14, "H 1s": 2, "the rest": 3}, "shares_within_0.3_eV_of_the_conduction_band_bottom_percent": {"C 2p": 66, "N 2p": 26, "H 1s": 2, "the rest": 6}, "shares_of_the_highest_filled_state_percent": {"C 2p": 82, "O 2p": 15, "N 2p": 2, "the rest": 1}, "shares_of_the_lowest_empty_state_percent": {"C 2p": 68, "N 2p": 22, "H 1s": 3, "the rest": 7}}, "structure": {"cell": {"a": 7.619, "b": 8.233, "c": 8.966, "alpha": 112.52, "beta": 105.98, "gamma": 94.65}, "sites": [["C", "2i", 0.0346, 0.4457, 0.229], ["C", "2i", 0.0765, 0.7485, 0.071], ["C", "2i", 0.1062, 0.236, 0.9417], ["C", "2i", 0.1134, 0.6409, 0.9245], ["C", "2i", 0.2133, 0.4246, 0.2295], ["C", "2i", 0.3083, 0.6183, 0.9318], ["C", "2i", 0.4404, 0.9384, 0.0201], ["H", "2i", -0.0133, 0.4695, 0.6533], ["H", "2i", 0.0601, 0.8482, 0.5964], ["H", "2i", 0.1401, 0.1529, 0.8302], ["H", "2i", 0.1871, 0.8182, 0.1934], ["H", "2i", 0.2488, 0.8748, 0.5678], ["H", "2i", 0.332, 0.4906, 0.3462], ["H", "2i", 0.3076, 0.486, 0.8389], ["H", "2i", 0.3072, 0.9777, 0.0204], ["H", "2i", 0.3254, 0.7452, 0.7714], ["H", "2i", 0.3927, 0.6391, 0.0599], ["H", "2i", 0.4633, 0.2827, 0.1153], ["H", "2i", 0.5106, 0.9407, 0.1447], ["O", "2i", 0.1669, 0.0728, 0.438], ["O", "2i", 0.1834, 0.82, 0.6206], ["O", "2i", 0.2924, 0.386, 0.5651], ["O", "2i", 0.4297, 0.1849, 0.3851], ["O", "2i", 0.4603, 0.1927, 0.658], ["N", "2i", 0.2488, 0.322, 0.0887], ["N", "2i", 0.404, 0.7514, 0.8887], ["Cl", "2i", 0.3387, 0.21, 0.5114]], "relaxed_in": "r²SCAN+rVV10", "starting_structure": "a measured one from the Crystallography Open Database"}, "ground_state": {"method": "r²SCAN+rVV10", "program": "our DFT code", "energy_above_hull_meV_per_atom": 491, "magnetic_order": "none"}, "notes_on_the_results": {"notes": ["The remaining notes are on the crystal's structure and ground state.", "Its volume ends 6% smaller than in the measured structure from which it began. The calculation leaves out thermal and zero-point expansion."]}, "run_times": {"this_property": ["Our DFT code, r²SCAN+rVV10 single point with density of states (54 atoms, 4×4×4 k-mesh, 448-point k-mesh for the density of states): 2.9 min on 16 vCPUs (Intel Xeon)."]}}